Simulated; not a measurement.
{"formula": "HfMn11B", "space_group": "P1", "property": "magnetic ground state among collinear orders", "method": {"name": "r²SCAN", "program": "dft", "known_error": "On metals of V to Ni other than oxides and halides in our tests, it told rightly whether a magnet has a net moment or is an antiferromagnet in 82 of 96, made strong magnets' net moments 14% too large on average, and gave moments to 13 of 22 that have no magnetic order. Its competing phases and elements may have used any of our builds. Put on one zero, their energies agreed within 0.13 meV per atom in nine of ten, but about one magnetic run in fifty ended in another state."}, "notes": ["The moments are spins alone, and a site's is that within a sphere whose radius is about 0.4 of its atom's shortest bond.", "A label such as Mn4 counts that element's sites, in the structure's order.", "The values with spin–orbit coupling rest on a further run, with no atom moved and the spins started along c. All the others leave it out.", "The polarisation is averaged over about 0.1 eV.", "Moments that are too large can reverse the polarisation's sign, as they do in iron.", "In our tests r²SCAN made most magnetic metals' net moments too large, a few by over half. A weak moment can be several times too large, and even a large one may not be real.", "r²SCAN's large moments on Mn made several metals' volumes over 5% too large in our tests."], "caution": "Some of these results are doubtful; see the notes after them.", "values": {"magnetic_order": "ferrimagnetic", "kind_of_order_is_decided_in_this_method": false, "net_moment_μB_per_formula_unit": 3.37, "magnetisation_T": 0.23, "site_moments_μB": {"Hf": -0.11, "Mn4": -1.96, "Mn7": -2.9, "Mn1": 2.79, "Mn9": 2.89, "Mn8": 3.32, "Mn11": -3.22, "Mn5": 2.69, "Mn10": -3.27, "Mn6": 3.34, "Mn3": -3.41, "Mn2": 3.15}, "spin_polarisation_at_fermi_level_percent": 1, "with_spin_orbit": {"sizes_of_spin_moments_μB": {"Mn": {"from": 1.96, "to": 3.41}}, "net_spin_moment_μB_per_formula_unit": 3.36}, "without_it_on_the_same_k_points": {"sizes_of_spin_moments_μB": {"Mn": {"from": 1.96, "to": 3.41}}, "net_spin_moment_μB_per_formula_unit": 3.37}, "list_of_orders": [{"order": "the ground state's order (spins opposed in all of the Mn1–Mn7 pairs at 2.36 Å, all of the Mn4–Mn5 pairs at 2.38 Å, all of the Mn4–Mn9 pairs at 2.38 Å, all of the Mn5–Mn7 pairs at 2.40 Å, all of the Mn11–Mn8 pairs at 2.41 Å and all of the Mn2–Mn3 pairs at 2.45 Å)", "energy_meV_per_magnetic_atom": -165}, {"order": "spins opposed in all of the Mn1–Mn7 pairs at 2.36 Å, none of the Mn4–Mn5 pairs at 2.38 Å, all of the Mn4–Mn9 pairs at 2.38 Å, none of the Mn5–Mn7 pairs at 2.40 Å, all of the Mn11–Mn8 pairs at 2.41 Å and all of the Mn2–Mn3 pairs at 2.45 Å", "energy_meV_per_magnetic_atom": -147}, {"order": "spins opposed in all of the Mn1–Mn7 pairs at 2.36 Å, all of the Mn4–Mn5 pairs at 2.38 Å, all of the Mn4–Mn9 pairs at 2.38 Å, all of the Mn5–Mn7 pairs at 2.40 Å, all of the Mn11–Mn8 pairs at 2.41 Å and none of the Mn2–Mn3 pairs at 2.45 Å", "energy_meV_per_magnetic_atom": -135}, {"order": "spins opposed in all of the Mn1–Mn7 pairs at 2.36 Å, all of the Mn4–Mn5 pairs at 2.38 Å, all of the Mn4–Mn9 pairs at 2.38 Å, all of the Mn5–Mn7 pairs at 2.40 Å, none of the Mn11–Mn8 pairs at 2.41 Å and none of the Mn2–Mn3 pairs at 2.45 Å", "energy_meV_per_magnetic_atom": 0}]}, "structure": {"cell": {"a": 4.722, "b": 6.408, "c": 6.443, "alpha": 82.93, "beta": 70.03, "gamma": 70.99}, "sites": [["Hf", "1a", 0, 0, 0], ["Mn", "1a", 0.008, 0.9583, 0.4817], ["Mn", "1a", 0.0138, 0.3315, 0.6409], ["Mn", "1a", 0.0331, 0.6065, 0.3411], ["Mn", "1a", 0.0606, 0.4453, 0.9834], ["Mn", "1a", 0.3296, 0.1943, 0.2082], ["Mn", "1a", 0.3845, 0.6053, 0.66], ["Mn", "1a", 0.4977, 0.9684, 0.4959], ["Mn", "1a", 0.5279, 0.7377, 0.1901], ["Mn", "1a", 0.536, 0.1768, 0.7877], ["Mn", "1a", 0.6817, 0.3304, 0.3496], ["Mn", "1a", 0.7353, 0.7395, 0.7929], ["B", "1a", 0.62, 0.4048, 0.9832]], "relaxed_in": "r²SCAN", "starting_structure": "a calculated one from the Alexandria database"}, "ground_state": {"method": "r²SCAN", "program": "dft", "energy_above_hull_meV_per_atom": 162}, "notes_on_the_results": {"notes": ["By their coarse meshes of k-points, the list's energies can be several meV off.", "The crystal's relaxation moved far from the starting structure.", "The crystal's relaxation began in space group C2/m with 13 atoms in the primitive cell, and didn't keep that symmetry.", "The magnetic order is undecided, since the lowest states are too close to rank with confidence. One of them has a net moment of 2.5 μB per formula unit, and the values are for another. Spins are opposed in all of the Mn1–Mn7 pairs at 2.36 Å and in all of the Mn4–Mn5 pairs at 2.38 Å.", "This is the lowest state found from 116 collinear starts. The list's distances and energies, per Mn, are from rougher runs with fewer k-points, on one structure close to the final one. With the two compared states relaxed and with the full k-points, this state lies 86 meV per Mn below the state that parallel spins led to. Some spins of a parallel start turned over by themselves, so there is no relaxed parallel state to compare with. The list leaves out further states, from −116 up."]}}